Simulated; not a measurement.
{"formula": "Ti2In", "space_group": "I4/mmm", "property": "plasma frequency and Fermi velocity", "method": {"name": "r²SCAN", "program": "The DFT code and BoltzTraP2 26.3.1", "known_error": "In our tests on 28 metals, its plasma frequencies missed the measured ones by 13% in the median and were mostly too high, most of all in the magnets Fe and FeSn, at 1.7 and 2.6 times the measured."}, "notes": ["BoltzTraP2 interpolated the bands from 308 irreducible k-points. The sums over the Fermi surface are at 300 K, without spin–orbit coupling, averaged over magnetic domains. The plasma frequency is Drude's, unscreened. All electrons are taken to have one mean free path λ, which isn't calculated. Correlations that make electrons heavier are left out.", "These are the figures of the magnetic order that is given, and can change much with that order.", "The remaining notes are on the crystal's structure and ground state.", "r²SCAN can give a metal moments that are too large, or that the real one lacks, and can choose the wrong order."], "caution": "The crystal's structure or ground state is in some doubt; see the notes after the results.", "structure": {"cell": {"a": 3.335, "c": 10.011}, "sites": [["Ti", "4e", 0, 0, 0.3245], ["In", "2a", 0, 0, 0]], "relaxed_in": "r²SCAN", "starting_structure": "a calculated one, made by putting other elements into a structure from the Materials Project or the Crystallography Open Database and relaxing it with the learned potential PET-OMat"}, "values": {"plasma_frequency_eV": 3.49, "rms_fermi_velocity_1e5_m_per_s": 3.68, "resistivity_times_mean_free_path_1e-16_ohm_m2": 16.5, "lowest_plasma_frequency_eV": 2.19, "highest_plasma_frequency_eV": 3.98, "resistivity_times_mean_free_path_along_best_axis_1e-16_ohm_m2": 12.7, "resistivity_times_mean_free_path_along_worst_axis_1e-16_ohm_m2": 41.1}, "ground_state": {"method": "r²SCAN", "program": "dft", "energy_above_hull_meV_per_atom": 0, "magnetic_order": "antiferromagnetic"}, "notes_on_the_results": {"notes": ["The plasma frequency is 3.98 eV in the ab plane and 2.19 along c, with a root mean square of 3.49. On their own k-mesh, these sums have 0.64 states per eV and atom at the Fermi level.", "The resistivity times λ is 12.7 × 10⁻¹⁶ Ω m² in the ab plane and 41.1 along c, with a harmonic mean of 16.5.", "The remaining notes are on the crystal's structure and ground state.", "In its magnetic order, a distortion strains the crystal by up to 1.2%, which is averaged out in the structure that is given."]}, "run_times": {"this_property": ["r²SCAN single point with band energies, 3 runs (6 atoms, 2,000 k-points, spin-polarised): from 14 s (bands at 125 k-points) to 20 s (bands at 320 k-points) on 16 vCPUs (AMD EPYC), summing to 54 s.", "BoltzTraP2, band interpolation and Boltzmann transport, 2 runs (6 atoms): 7 s (10 bands, 125 irreducible k-points) and 9 s (12 bands, 308 irreducible k-points) on 4 vCPUs (AMD EPYC).", "Together these used 15 vCPU-minutes."]}}